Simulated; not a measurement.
{"formula": "K2CuF5", "space_group": "P4/mmm", "property": "orbital make-up of the electronic states", "method": {"name": "r²SCAN, with Löwdin's projections of the states", "program": "our DFT code", "known_error": "In our tests on 61 crystals, our DFT code and VASP agreed within 0.05 eV on a centre and 1 point on a share nine times in ten, but another choice of orbitals often changes a share by 10 to 60% of itself, and typically moves a centre by 0.1 eV, or by 0.3 for an early metal's d and 0.7 for a metal's p."}, "notes": ["Our DFT code projects the states on free atoms' orbitals, made orthogonal by Löwdin's method, and our own script averages over energy, so counts and shares are approximate.", "A shell's centre is the mean energy of the middle 80% of its filled states, over all its element's atoms, and its marks are the means around their 10% and 90% points. Its count includes its share of the bonds, so a formally empty shell has one too.", "What a shell has below the lowest energy that is counted, as in the 2s bands of N, O and F, is left out, so its count can be short.", "Energies are from the valence-band top, and states are counted down to −12 eV, or −17 for K 3p. A shell may have gaps between its marks, so its centre is a mean and needn't be a level. Weight in a distant band can pull a mark far out, and the centre too.", "The shares of the highest filled and the lowest empty state are means over any states that are degenerate with them. Those within 0.3 eV can differ, since a flatter band nearby can outweigh that state.", "The rest of the states lies in shells that aren't named, such as most elements' outer s, or in no orbital, as between the atoms. Most metals' empty p shells aren't projected on, so their neighbours' counts and shares take in part of that weight.", "The remaining notes are on the crystal's structure and ground state.", "r²SCAN can choose the wrong magnetic order, or give one to a crystal that really has none."], "caution": "The crystal's structure or ground state is in some doubt; see the notes after the results.", "structure": {"cell": {"a": 5.881, "c": 3.777}, "sites": [["K", "2e", 0, 0.5, 0.5], ["Cu", "1a", 0, 0, 0], ["F", "1b", 0, 0, 0.5], ["F", "4j", 0.2253, 0.2253, 0]], "relaxed_in": "r²SCAN", "starting_structure": "a calculated one from the Alexandria database"}, "values": {"filled_shells": {"K 3p": {"electrons_per_atom": 6.0, "centre_eV": -10.15, "lower_mark_eV": -10.2, "upper_mark_eV": -10.0}, "Cu 3d": {"electrons_per_atom": 8.7, "centre_eV": -3.42, "lower_mark_eV": -5.4, "upper_mark_eV": -1.0}, "F 2p": {"electrons_per_atom": 5.7, "centre_eV": -2.02, "lower_mark_eV": -4.6, "upper_mark_eV": -0.9}}, "shares_within_0.3_eV_of_the_valence_band_top_percent": {"F 2p": 71, "Cu 3d": 28, "the rest": 2}, "shares_within_0.3_eV_of_the_conduction_band_bottom_percent": {"Cu 3d": 59, "F 2p": 38, "the rest": 3}, "shares_of_the_highest_filled_state_percent": {"F 2p": 72, "Cu 3d": 27, "the rest": 1}, "shares_of_the_lowest_empty_state_percent": {"Cu 3d": 62, "F 2p": 34, "the rest": 4}}, "ground_state": {"method": "r²SCAN", "program": "our DFT code", "energy_above_hull_meV_per_atom": 16, "magnetic_order": "antiferromagnetic"}, "notes_on_the_results": {"notes": ["The highest energy at which K 3p holds most of the states is −9.93 eV, and the next band begins 3.05 eV above that.", "The remaining notes are on the crystal's structure and ground state.", "The crystal lies 16 meV per atom above another structure of this formula, one from our own calculations in space group Pnma.", "Without a U, the gap in r²SCAN of a compound with moments on an open d shell can be several times too narrow."]}, "run_times": {"this_property": ["Our DFT code, r²SCAN single point with density of states (16 atoms, 5×5×5 k-mesh, 10×10×10 k-mesh for the density of states, spin-polarised): 36 s on 16 vCPUs (Intel Xeon)."]}}